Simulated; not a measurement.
{"material": "amorphous ZnSnO₃", "defect": "Zr in place of Sn", "method": "These results are calculated by density functional theory, in the hybrid HSE06 unless a key names another functional. The film is modelled by 6 periodic cells, with no surface, which were chosen from 8 for a low energy and a wide gap. First the learned potential PET-MAD-S 1.6 quenched them from the melt at about 60 K/ps, with springs to keep hot anions from pairing. r²SCAN then aged each by keeping whichever of over 100 local disturbances lowered it, and r²SCAN+rVV10 relaxed it to zero stress. Plain r²SCAN then relaxed its atoms once more. Each site is a random Sn atom of a cell. The film only relaxes about the defect, and isn't melted or annealed with it, so an impurity that was there during growth may be bonded otherwise. Our plane-wave PAW DFT code relaxed each charge at fixed volume and spin, first in r²SCAN (500 eV) from distorted starts and from the neighbouring charges' structures, and then in HSE06 (450 eV) from the best of those, at the k-point (¼, ¼, ¼), with Γ too for the band edges. Spin–orbit coupling and zero-point motion are left out. Charged cells have Kumagai and Oba's correction, and vertical levels that of Gake et al., both in our own code, with the film's dielectric constants from perturbation theory in r²SCAN, at Γ in one to three of its cells.", "known_error": "In our tests, mostly on vacancies, H and main-group guests in oxides and nitrides, a site's thermodynamic level in HSE06 moved by 0.05 eV in VASP at the same structures (root mean square), by 0.2 in a cell four times as large, and by 0.2 with 60% more starts, which moved a mean of six sites by 0.1. Most hardly moved, and a few by 1 eV or more. Those starts moved HSE06's vertical levels by 0.4 eV, and formation energies in both HSE06 and r²SCAN by 0.2, apart from two sites in Si₃N₄. Where we compared them, HSE06's gaps of such cells lay from about 1.5 eV under measured ones (SiO₂ and AlN) to about 1 over (Nb₂O₅), so whether a level near an edge is in a real film's gap isn't settled.", "check_against_measurements": "In HSE06, eleven vertical levels in amorphous oxides were 0.9 eV from measured absorption, photoemission and detrapping energies (root mean square), which misses our bar of 0.6, though an absorption also has the attraction that these leave out. The error in a change was 1.2 eV, against 2.1 for predicting none. HSE06's thermodynamic levels in two silicate glasses failed against redox potentials in melts: under 80% of pairs were in order, and changes were worse than predicting none. A melt compensates each charge and these cells don't, and the errors follow the defect's charge, by about 1 eV for each unit.", "definitions": "A level is the Fermi level at which two relaxed charges are equal in energy, whatever barrier lies between them. A vertical level keeps the atoms of its first charge, and has no attraction between electron and hole. Each method's edges are its own highest filled and lowest empty levels of the same cell with nothing added. They can be tail states, and they and the film's own traps can lie on the miscoordinated atoms that a fast quench leaves. U is the level at which a charge gains an electron less that at which it loses one. It is given only at sites where every carrier is on or beside the defect, and the spin on the Zr changes in both steps with no bond between anions made or broken, so its mean needn't be the difference of the mean levels. A carrier counts as spread if under about half of it lies in a sphere of 15 atoms' volume. So small a cell can't hold a shallow, hydrogen-like state. A state with no unpaired electron is spin-restricted. Each method has its own state of each charge, which is the lowest that it found, except that one with a spread carrier has to be 0.7 eV lower to count, and one with a carrier trapped elsewhere 0.5 eV. Charges that weren't tried can be lower, as the film itself can trap further carriers. A bond is any contact within 0.45 Å of the covalent radii's sum that no third atom bridges at over 80°. Formation energies have the Fermi level at the method's own valence edge, and exchange atoms with ω-Zr and grey Sn. They leave out what the glass itself gained, where undoing the defect shows a gain. If the Zr held all the change, its formal valence would be the charge plus 4. An atom's spin or share is that in its Voronoi cell.", "charges_tried": ["+1", "0", "−1"], "site": "2 of 6", "place_angstrom": [9.7, 1.3, 7.5], "bonds_of_the_Sn_that_was_there_in_r2scan": "O at 1.97, O at 1.99, O at 2.01, O at 2.02, O at 2.05 Å", "the_host_cells_atoms_by_number_of_bonds_in_r2scan": {"O": {"3": 45, "4": 18}, "Sn": {"5": 6, "6": 15}, "Zn": {"3": 1, "4": 16, "5": 4}}, "structure_before_relaxing_made_from_the_r2scan_host": {"lattice_angstrom": [[10.832, 0.157, 0.045], [0.161, 10.828, 0.126], [0.05, 0.124, 10.786]], "positions_angstrom": {"O1": [7.28, -0.57, 0.47], "O2": [10.28, 3.53, 4.04], "O3": [2.62, 6.85, 2.33], "O4": [10.74, 2.54, 8.62], "O5": [5.34, 1.03, 0.39], "O6": [4.28, 2.23, 5.21], "O7": [0.46, 10.65, 7.97], "O8": [9.92, 6.3, 5.51], "O9": [4.39, 8.04, 4.31], "O10": [1.92, 6.47, 4.87], "O11": [2.83, 9.47, 8.55], "O12": [0.17, 2.83, 1.3], "O13": [7.66, 4.17, 1.11], "O14": [9.12, 6.74, 0.62], "O15": [7.57, 5.59, 3.53], "O16": [1.75, 1.35, 4.8], "O17": [0.41, 8.41, 3.28], "O18": [4.75, 5.29, 4.32], "O19": [4.87, 3.87, 10.19], "O20": [6.71, 4.65, 6.32], "O21": [9.94, 0.94, 10.78], "O22": [2.7, 4.18, 1.03], "O23": [7.06, 5.13, 9.09], "O24": [1.08, 6.51, 10.76], "O25": [10.76, 5.83, 2.49], "O26": [5.93, 1.9, 8.03], "O27": [9.7, 0.95, 5.51], "O28": [4.84, 3.27, 2.33], "O29": [9.82, 4.44, -0.44], "O30": [8.26, 7.7, 7.91], "O31": [2.02, 3.95, 3.64], "O32": [3.64, 6.99, 9.78], "O33": [3.99, 10.4, 5.9], "O34": [1.18, 4.23, 6.24], "O35": [2.93, 9.92, 3.08], "O36": [1.48, 7.09, 7.54], "O37": [-1.18, 8.91, 6.09], "O38": [4.21, 9.32, 0.66], "O39": [2.71, 1.56, 2.23], "O40": [9.89, 5.79, 8.17], "O41": [9.67, 9.1, 1.05], "O42": [6.54, 8.41, 2.37], "O43": [10.62, 8.41, 9.11], "O44": [4.95, 7.73, 7.36], "O45": [5.39, 0.21, 3.29], "O46": [6.78, 7.31, 10.35], "O47": [8.55, 10.86, 8.56], "O48": [5.07, 6.04, 1.7], "O49": [1.81, 4.07, 9.32], "O50": [3.94, 4.8, 7.3], "O51": [1.45, 9.39, 5.44], "O52": [8.63, 10.2, 3.62], "O53": [1.51, 9.02, 11.17], "O54": [6.7, 10.35, 6.12], "O55": [0.16, 11.2, 2.95], "O56": [2.75, 1.19, 10.45], "O57": [2.77, 1.43, 7.46], "O58": [6.71, 7.42, 5.26], "O59": [8.24, 1.8, 1.86], "O60": [7.07, 2.43, 4.32], "O61": [7.81, 2.42, 9.65], "O62": [5.51, -0.72, 8.87], "O63": [8.64, 2.92, 6.92], "Sn64": [5.4, 8.87, 5.83], "Sn65": [10.45, 10.08, 4.61], "Sn66": [9.1, 2.76, 0.29], "Sn67": [3.53, 0.73, 3.95], "Sn68": [3.55, 4.93, 2.71], "Sn69": [5.7, 10.12, 1.67], "Sn70": [0.89, 2.21, 3.1], "Sn71": [9.3, 10.88, 1.84], "Sn72": [7.09, 3.52, 8.0], "Sn73": [5.95, 6.79, 3.45], "Sn74": [2.37, 8.17, 3.92], "Sn75": [1.81, 7.9, 9.37], "Sn76": [2.15, 10.49, 6.96], "Sn77": [0.85, 4.44, 0.28], "Sn78": [6.75, 0.69, 9.56], "Sn79": [0.47, 5.12, 4.43], "Sn80": [0.2, 7.51, 1.44], "Sn81": [3.96, 2.6, 11.47], "Sn82": [10.29, 7.51, 7.21], "Sn83": [8.54, 6.44, 9.51], "Zn84": [8.84, 2.72, 4.95], "Zn85": [5.46, 8.07, 9.18], "Zn86": [2.52, 2.88, 5.98], "Zn87": [5.37, 5.97, 6.77], "Zn88": [6.1, 5.05, 0.19], "Zn89": [3.61, 4.97, 9.21], "Zn90": [3.83, 7.4, 0.88], "Zn91": [5.63, 3.63, 4.93], "Zn92": [4.76, 1.12, 6.81], "Zn93": [10.32, 10.14, 9.84], "Zn94": [1.72, 2.03, 9.06], "Zn95": [7.82, 8.21, 0.88], "Zn96": [8.82, 5.42, 2.09], "Zn97": [2.51, 5.79, 6.59], "Zn98": [2.32, 10.43, 1.28], "Zn99": [7.88, -1.35, 7.1], "Zn100": [8.05, 5.95, 5.42], "Zn101": [3.93, 10.55, 9.74], "Zn102": [11.06, 4.34, 8.01], "Zn103": [6.79, 3.03, 2.44], "Zn104": [7.26, 11.3, 4.49], "Zr105": [9.7, 1.3, 7.5]}}, "gap_in_hse06_ev": 2.52, "gap_in_r2scan_ev": 1.28, "levels": [{"charges": "+1/0", "above_valence_edge_in_hse06_ev": 0.57, "below_conduction_edge_in_hse06_ev": 1.94, "above_valence_edge_in_r2scan_ev": -0.13, "notes_on_hse06": ["Here the spin changes on the atoms beside the Zr, and hardly on the Zr itself."]}, {"charges": "0/−1", "above_valence_edge_in_hse06_ev": null, "below_conduction_edge_in_hse06_ev": null, "notes_on_hse06": ["Here there is no value, as a carrier is spread over the cell at charge −1."]}], "vertical_levels": [{"from_charge": "+1", "to_charge": "0", "above_valence_edge_in_hse06_ev": 2.26, "below_conduction_edge_in_hse06_ev": 0.25}], "states_in_hse06": [{"charge": "+1", "unpaired_electrons": 1, "carriers": "on or beside the defect", "lowest_of_the_charges_tried_at_fermi_levels": "below 0.57 eV", "formation_energy_in_r2scan_ev": -5.15, "correction_included_in_hse06_ev": 0.12, "bonds_of_the_added_Zr": "O at 1.99, O at 2.02, O at 2.04, O at 2.04, O at 2.05, O at 2.56 Å", "atoms_with_most_spin": [{"atom": "O4", "spin": 0.57, "from_the_added_atom_angstrom": 2.0, "bonds": "Zn at 1.94, Zr at 2.04, Zn at 2.04 Å"}, {"atom": "O7", "spin": 0.35, "from_the_added_atom_angstrom": 2.0, "bonds": "Zr at 1.99, Sn at 2.00 Å"}], "other_minima": [{"uncorrected_energy_over_this_in_hse06_ev": -0.48, "unpaired_electrons": 1, "carriers": "some trapped elsewhere in the film"}], "unpaired_electrons_tried_in_either_method": [1], "starts": {"HSE06": 4, "r²SCAN": 15}, "largest_force_ev_per_angstrom": 0.015, "relaxed_positions_of_atoms_that_moved_over_0.15_angstrom": {"O4": [10.92, 2.34, 8.54], "O7": [0.5, 10.95, 7.92], "O14": [9.08, 6.61, 0.51], "O26": [6.07, 1.88, 7.97], "O27": [9.53, 0.9, 5.62], "O29": [9.97, 4.1, -0.69], "O43": [10.67, 8.53, 9.02], "O47": [8.49, 10.66, 8.64], "O61": [8.02, 2.26, 9.48], "O63": [8.82, 3.12, 6.99], "Zn93": [10.22, 10.06, 9.97], "Zn94": [1.96, 2.11, 9.03], "Zr105": [9.46, 1.27, 7.61]}}, {"charge": "0", "unpaired_electrons": 0, "lowest_of_the_charges_tried_at_fermi_levels": "above 0.57 eV", "formation_energy_in_r2scan_ev": -5.28, "bonds_of_the_added_Zr": "O at 1.96, O at 1.97, O at 2.07, O at 2.08, O at 2.08, O at 2.69 Å", "unpaired_electrons_tried_in_either_method": [0], "starts": {"HSE06": 1, "r²SCAN": 8}, "largest_force_ev_per_angstrom": 0.045, "relaxed_positions_of_atoms_that_moved_over_0.15_angstrom": {"O47": [8.51, 10.71, 8.64], "O61": [7.98, 2.32, 9.51], "O63": [8.75, 3.03, 6.92], "Zr105": [9.62, 1.29, 7.64]}}, {"charge": "−1", "unpaired_electrons": 1, "carriers": "some spread over the cell", "bonds_of_the_added_Zr": "O at 1.96, O at 1.98, O at 2.07, O at 2.08, O at 2.08, O at 2.64 Å", "atoms_with_most_spin": [{"atom": "Sn69", "spin": 0.03, "from_the_added_atom_angstrom": 6.4, "bonds": "O at 1.97, O at 1.97, O at 2.02, O at 2.04, O at 2.11 Å"}], "unpaired_electrons_tried_in_either_method": [1], "starts": {"HSE06": 2, "r²SCAN": 8}, "largest_force_ev_per_angstrom": 0.011, "relaxed_positions_of_atoms_that_moved_over_0.15_angstrom": {"O47": [8.51, 10.71, 8.64], "O61": [8.0, 2.31, 9.49], "O63": [8.75, 3.04, 6.92], "Zr105": [9.61, 1.3, 7.66]}}]}